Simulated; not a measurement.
{"formula": "PrSbO4", "space_group": "P2_1/c", "property": "electric field gradients and quadrupole couplings", "method": {"name": "r²SCAN", "program": "our DFT code", "known_error": "In our tests on 74 crystals, 83 quadrupole couplings of various elements lay typically 10% from the measured ones, and within 25% four times in five, though small ones can be far off."}, "notes": ["The gradients are for atoms at rest. Vzz is the tensor's principal value of largest size. A coupling is the size of eQVzz/h, for the isotope's tabulated quadrupole moment Q (Stone, IAEA, INDC(NDS)-0833, 2021). A site's number counts its element's sites in the structure's order.", "Spin–orbit coupling is left out, which can move the gradients at and beside Sb. In our tests it moved some heavy elements' by next to nothing, and Bi's in Bi₂Se₃ by over half.", "Any hyperfine field from the 4f moments of Pr is left out.", "The remaining notes are on the crystal's structure and ground state.", "Pr is calculated as trivalent, with its 4f electrons held in the core, so their moment and levels are left out. Its PAW file is pslibrary's, regenerated with an added f projector that was set by agreement with VASP.", "Pr's filled 4f level can really lie above the anions' bands, and narrow the gap greatly.", "The gap in r²SCAN is usually too narrow, unless a real 4f level lies inside it.", "The ground state's values with spin–orbit coupling are our DFT code's without it, plus the changes that VASP finds in r²SCAN, since our DFT code can't add it with our PAW files that hold 4f electrons in the core."], "caution": "The crystal's structure or ground state is in some doubt; see the notes after the results.", "values": {"sites": {"Pr": {"Vzz_1e21_V_per_m2": null}, "Sb": {"Vzz_1e21_V_per_m2": 7.39, "asymmetry": 0.15, "Vzz_axis": "towards a neighbouring O", "isotope": "121Sb", "quadrupole_coupling_size_MHz": 97.0, "highest_NQR_line_MHz": 29.0}, "O1": {"Vzz_1e21_V_per_m2": 7.94, "asymmetry": 0.2, "isotope": "17O", "quadrupole_coupling_size_MHz": 4.91, "highest_NQR_line_MHz": 1.46}, "O2": {"Vzz_1e21_V_per_m2": 8.28, "asymmetry": 0.1, "isotope": "17O", "quadrupole_coupling_size_MHz": 5.12, "highest_NQR_line_MHz": 1.53}, "O3": {"Vzz_1e21_V_per_m2": 11.6, "asymmetry": 0.49, "isotope": "17O", "quadrupole_coupling_size_MHz": 7.18, "highest_NQR_line_MHz": 2.06}, "O4": {"Vzz_1e21_V_per_m2": 11.9, "asymmetry": 0.65, "isotope": "17O", "quadrupole_coupling_size_MHz": 7.36, "highest_NQR_line_MHz": 2.06}}}, "structure": {"cell": {"a": 7.696, "b": 5.564, "c": 7.724, "beta": 100.81}, "sites": [["Pr", "4e", 0.1532, 0.2262, 0.4014], ["Sb", "4e", 0.3361, 0.7322, 0.1999], ["O", "4e", 0.1212, 0.5246, 0.1735], ["O", "4e", 0.1721, 0.5052, 0.6321], ["O", "4e", 0.333, 0.6472, 0.9467], ["O", "4e", 0.4412, 0.0872, 0.7936]], "relaxed_in": "r²SCAN", "starting_structure": "a calculated one from the Materials Project"}, "ground_state": {"method": "r²SCAN", "program": "our DFT code", "energy_above_hull_meV_per_atom": 0, "magnetic_order_without_4f_moments": "none"}, "notes_on_the_results": {"notes": ["In 10²¹ V/m², Vzz comes out as +17.1 (asymmetry 0.50) at Pr. That isn't given as a value, since the 4f electrons are frozen as a round shell, which leaves out their own gradient.", "Among the atoms of Sb, Vzz lies along 2 different directions.", "By Löwdin's projections, Sb's p orbital along the axis of Vzz holds 0.58 electrons, and the two across it 0.59 each on average. These counts move charge from anions to cations, so they compare only between sites with like neighbours, and to about 0.03 electron. In our tests an imbalance of under 0.2 electron followed the gradient poorly.", "The remaining notes are on the crystal's structure and ground state.", "Only estimates put some other structures of this formula higher, so one may still be lower. They rest partly on a stored DFT result in our DFT code's r²SCAN+rVV10, shifted by a fit to the scale of our DFT code's r²SCAN, and partly on a structure that a learned potential relaxed, and DFT didn't."]}, "run_times": {"this_property": ["Our DFT code, r²SCAN single point with electric field gradients (24 atoms, 120 k-points): 12 s on 16 vCPUs (AMD EPYC).", "Our DFT code, r²SCAN single point (24 atoms, 120 k-points): 20 s on 16 vCPUs (AMD EPYC).", "Together these used 8.5 vCPU-minutes."]}}